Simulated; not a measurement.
{"material": "amorphous Mg₀.₈Al₀.₂O₁.₁ on Ge", "family": "amorphous insulators on silicon, germanium and other cubic channels", "design": {"channel": "Ge", "host": "Mg", "guest": "Al", "share": 0.2, "nitrogen": 0}, "what": "one periodic stack of amorphous Mg₀.₈Al₀.₂O₁.₁ and Ge(001), with two interfaces", "formula": "Al16Mg64Ge88O104", "method": "A stack is periodic, with two abrupt interfaces on Ge(001), and has no native oxide, interlayer, hydrogen or fixed charge. The insulator has just enough extra anions to take the electrons of the faces' cut bonds. The insulator was melted and quenched between the faces by the learned potential PET-MAD, with every mass set to 25 u, under restraints that keep the channel whole, its back bonds free of anions, the anions apart and the film unpolarised. Then r²SCAN relaxed it for up to about eight steps at one k-point, with the channel's inner planes held, and lined up the two sides by the potentials at their atoms. The insulator's edges are medians over 6 cells of the glass alone, which PET-MAD quenched and r²SCAN relaxed. They are from PBE0 with 1/ε∞ of exact exchange, in one snapshot of PET-MAD's zero-point and 300 K vibrations. The channel's edges are HSE06's at r²SCAN's lattice, with the valence edge raised as spin–orbit coupling raises r²SCAN's. The code is our DFT code, but for the channel's lattice and spin–orbit shift and the glass's ε∞, which are VASP's.", "check_against_measurements": {"summary": "This method failed its check, against internal photoemission from one group on 12 channels and photoemission from seven groups on silicon. Between channels, a change in the insulator's conduction edge over the channel's valence edge was 0.68 eV off (root mean square), where 0.5 was allowed and predicting no change gives 0.70. A change of insulator was 0.69 eV off for electrons, against 0.64, and 0.87 for holes, against 0.92. Without silica, both were about twice as far off as predicting no change. Against internal photoemission, the conduction edges of insulators other than silica lay 0.5 eV too low on silicon, on average, and 0.5 eV too high on germanium. Barriers for holes were 0.7 eV too high on average, and Al₂O₃'s and HfO₂'s on silicon 0.9 to 2.3 eV too high. Nine of the alloy channels weren't compared, SiGe among them. The channel's gap, which the barrier for electrons subtracts, is unchecked, as are the density, the permittivity and the bonds.", "properties": {}}, "caveats": ["The potential feels no long-range field, and it sets where the ions near the interface end up, and so the interface's dipole. Melting eight pairs again in r²SCAN moved their mean barriers by up to 0.7 eV, and the standard errors leave that out.", "A stack has a gap if r²SCAN gives it over 0.3 eV at its one k-point. The others are averaged in, and the mean is unsound if they are the majority.", "By our own rule, a cell is partly crystallised if its cations' strongest Bragg peak is over half a perfect crystal's. Glassy ones have 0.15 to 0.4 of it, and some lie between.", "The hybrid's gaps of these glasses can miss those of real films by about 2 eV either way. Silica's is 9.9 eV against a measured 8.9 (Afanas'ev and Stesmans, 2000)."], "this_stack": {"electron_barrier_ev": 2.878, "hole_barrier_ev": 2.571, "r2scan_gap_at_one_k_point_ev": 0.445}, "mean_of_all_stacks": {"electron_barrier_ev": 2.696, "hole_barrier_ev": 2.753, "percent_with_a_gap": 80.0}, "partly_crystallised": false, "strongest_bragg_peak_of_the_cations": 0.191, "mean_atom_of_the_channel_faces": {"bonds_to_insulator_anions": 2.0, "bonds_to_insulator_cations": 0.25, "bonds_along_the_face": 0.0, "share_with_under_four_bonds": 0.062}, "largest_force_left_ev_angstrom": 0.139, "quench_ps": 14.4, "structure_from_learned_potential": {"lattice_angstrom": [[11.361, 0.0, 0.0], [0.0, 11.361, 0.0], [0.0, 0.0, 33.131]], "sites_fractional": [["Ge", 0.002, 0.0233, 0.4293], ["Ge", 0.2397, 0.2448, 0.4327], ["Ge", 0.0324, 0.5198, 0.4254], ["Ge", 0.2437, 0.7536, 0.438], ["Ge", 0.5257, 0.0109, 0.4334], ["Ge", 0.7201, 0.2484, 0.4286], ["Ge", 0.4597, 0.4733, 0.4253], ["Ge", 0.7351, 0.7259, 0.433], ["Ge", 0.1305, 0.3693, 0.384], ["Ge", 0.3725, 0.119, 0.3905], ["Ge", 0.1196, 0.8707, 0.3897], ["Ge", 0.366, 0.6384, 0.3881], ["Ge", 0.6102, 0.3777, 0.3827], ["Ge", 0.8649, 0.1326, 0.3867], ["Ge", 0.6315, 0.8708, 0.3885], ["Ge", 0.8744, 0.6241, 0.3873], ["Ge", 0.9953, 0.2506, 0.3434], ["Ge", 0.2465, 0.9963, 0.3459], ["Ge", 0.997, 0.7504, 0.3441], ["Ge", 0.2526, 0.503, 0.3434], ["Ge", 0.4935, 0.242, 0.3432], ["Ge", 0.7489, 0.9996, 0.3441], ["Ge", 0.5008, 0.7515, 0.345], ["Ge", 0.7497, 0.4987, 0.3439], ["Ge", 0.125, 0.125, 0.3], ["Ge", 0.375, 0.375, 0.3], ["Ge", 0.125, 0.625, 0.3], ["Ge", 0.375, 0.875, 0.3], ["Ge", 0.625, 0.125, 0.3], ["Ge", 0.875, 0.375, 0.3], ["Ge", 0.625, 0.625, 0.3], ["Ge", 0.875, 0.875, 0.3], ["Ge", 0.0, 0.0, 0.2572], ["Ge", 0.25, 0.25, 0.2572], ["Ge", 0.0, 0.5, 0.2572], ["Ge", 0.25, 0.75, 0.2572], ["Ge", 0.5, 0.0, 0.2572], ["Ge", 0.75, 0.25, 0.2572], ["Ge", 0.5, 0.5, 0.2572], ["Ge", 0.75, 0.75, 0.2572], ["Ge", 0.125, 0.375, 0.2143], ["Ge", 0.375, 0.125, 0.2143], ["Ge", 0.125, 0.875, 0.2143], ["Ge", 0.375, 0.625, 0.2143], ["Ge", 0.625, 0.375, 0.2143], ["Ge", 0.875, 0.125, 0.2143], ["Ge", 0.625, 0.875, 0.2143], ["Ge", 0.875, 0.625, 0.2143], ["Ge", 0.0, 0.25, 0.1715], ["Ge", 0.25, 0.0, 0.1715], ["Ge", 0.0, 0.75, 0.1715], ["Ge", 0.25, 0.5, 0.1715], ["Ge", 0.5, 0.25, 0.1715], ["Ge", 0.75, 0.0, 0.1715], ["Ge", 0.5, 0.75, 0.1715], ["Ge", 0.75, 0.5, 0.1715], ["Ge", 0.125, 0.125, 0.1286], ["Ge", 0.375, 0.375, 0.1286], ["Ge", 0.125, 0.625, 0.1286], ["Ge", 0.375, 0.875, 0.1286], ["Ge", 0.625, 0.125, 0.1286], ["Ge", 0.875, 0.375, 0.1286], ["Ge", 0.625, 0.625, 0.1286], ["Ge", 0.875, 0.875, 0.1286], ["Ge", 0.0069, 0.9949, 0.0844], ["Ge", 0.2541, 0.2493, 0.0834], ["Ge", 0.0093, 0.4975, 0.0831], ["Ge", 0.2497, 0.7508, 0.0867], ["Ge", 0.4978, 0.0023, 0.0887], ["Ge", 0.7538, 0.2443, 0.0858], ["Ge", 0.5051, 0.4954, 0.084], ["Ge", 0.7566, 0.7435, 0.0856], ["Ge", 0.1422, 0.3774, 0.0375], ["Ge", 0.3817, 0.1195, 0.0424], ["Ge", 0.1388, 0.8779, 0.0403], ["Ge", 0.3709, 0.6227, 0.0458], ["Ge", 0.6357, 0.3678, 0.0409], ["Ge", 0.8792, 0.1165, 0.0433], ["Ge", 0.6234, 0.8754, 0.0507], ["Ge", 0.8899, 0.6298, 0.0398], ["Ge", 0.9933, 0.2563, 0.0029], ["Ge", 0.2794, 0.9869, 0.9948], ["Ge", 0.0415, 0.7363, 0.9959], ["Ge", 0.2555, 0.5256, 0.9928], ["Ge", 0.534, 0.212, 0.0005], ["Ge", 0.7392, 0.9912, 0.0048], ["Ge", 0.4806, 0.7715, 0.0102], ["Ge", 0.7886, 0.4739, 0.0015], ["Al", 0.8152, 0.2896, 0.7829], ["Mg", 0.8856, 0.6912, 0.6526], ["O", 0.6753, 0.744, 0.7649], ["O", 0.7381, 0.9249, 0.621], ["O", 0.1797, 0.8145, 0.8037], ["O", 0.7544, 0.6704, 0.6087], ["O", 0.9029, 0.3776, 0.9816], ["Mg", 0.4618, 0.3946, 0.6655], ["Mg", 0.2882, 0.2568, 0.6224], ["O", 0.0821, 0.0509, 0.7086], ["Al", 0.7092, 0.9105, 0.9101], ["Mg", 0.3182, 0.5722, 0.7369], ["O", 0.4943, 0.2277, 0.9501], ["O", 0.5039, 0.5131, 0.5452], ["O", 0.1432, 0.3374, 0.6514], ["Mg", 0.6171, 0.9316, 0.6667], ["O", 0.3513, 0.0445, 0.8672], ["Mg", 0.2523, 0.9158, 0.8517], ["Mg", 0.0761, 0.6824, 0.8139], ["O", 0.3379, 0.5276, 0.9481], ["Mg", 0.4756, 0.0175, 0.7627], ["O", 0.7725, 0.2496, 0.8318], ["O", 0.3131, 0.5008, 0.8519], ["Mg", 0.3395, 0.5274, 0.5873], ["O", 0.9886, 0.4652, 0.5898], ["O", 0.3216, 0.3973, 0.4364], ["Mg", 0.2135, 0.9414, 0.6881], ["Mg", 0.7303, 0.1926, 0.6998], ["Mg", 0.1875, 0.1978, 0.6855], ["O", 0.3735, 0.7275, 0.7457], ["O", 0.1349, 0.619, 0.9806], ["O", 0.1521, 0.5415, 0.7276], ["O", 0.0837, 0.7845, 0.6965], ["O", 0.6077, 0.8238, 0.5559], ["Al", 0.0367, 0.6442, 0.7184], ["Al", 0.4856, 0.8904, 0.5298], ["O", 0.3901, 0.8749, 0.9811], ["Mg", 0.6359, 0.5165, 0.499], ["Mg", 0.7363, 0.027, 0.7601], ["Al", 0.0631, 0.6032, 0.5874], ["Mg", 0.5965, 0.1999, 0.8085], ["Mg", 0.8735, 0.1478, 0.5639], ["O", 0.0895, 0.9279, 0.8808], ["Mg", 0.8113, 0.9403, 0.5058], ["Mg", 0.6475, 0.0537, 0.5916], ["Mg", 0.1506, 0.3935, 0.7756], ["O", 0.0511, 0.6605, 0.5377], ["Mg", 0.0062, 0.8658, 0.5787], ["Mg", 0.3034, 0.1603, 0.8278], ["Mg", 0.6685, 0.5573, 0.7748], ["Mg", 0.8614, 0.0394, 0.6403], ["O", 0.183, 0.2472, 0.7419], ["O", 0.6375, 0.6243, 0.4525], ["O", 0.5201, 0.0347, 0.6314], ["Mg", 0.8402, 0.7791, 0.7867], ["Mg", 0.894, 0.532, 0.7993], ["O", 0.8565, 0.83, 0.5505], ["O", 0.3165, 0.8349, 0.6568], ["O", 0.1762, 0.8827, 0.5928], ["O", 0.475, 0.6663, 0.8919], ["Mg", 0.8024, 0.5059, 0.5837], ["O", 0.9733, 0.0349, 0.5956], ["O", 0.727, 0.076, 0.5373], ["O", 0.5812, 0.4466, 0.8962], ["O", 0.6822, 0.5728, 0.7051], ["Al", 0.2388, 0.3728, 0.8691], ["Mg", 0.1796, 0.0794, 0.7574], ["O", 0.8156, 0.7889, 0.4728], ["Al", 0.043, 0.5182, 0.8753], ["Mg", 0.8828, 0.3837, 0.5042], ["Al", 0.3001, 0.8417, 0.7713], ["O", 0.9556, 0.5562, 0.6825], ["O", 0.5121, 0.4292, 0.4722], ["O", 0.8943, 0.94, 0.7745], ["O", 0.7855, 0.4416, 0.6387], ["O", 0.7701, 0.0434, 0.8947], ["O", 0.4744, 0.2571, 0.5326], ["O", 0.7464, 0.3053, 0.4779], ["Mg", 0.2552, 0.8802, 0.5412], ["Mg", 0.9627, 0.1743, 0.7226], ["O", 0.9455, 0.0196, 0.479], ["O", 0.5581, 0.937, 0.9052], ["Mg", 0.5936, 0.5973, 0.8572], ["O", 0.0319, 0.1913, 0.9573], ["Mg", 0.9697, 0.3121, 0.9194], ["Mg", 0.5065, 0.6783, 0.5628], ["Mg", 0.5079, 0.5558, 0.9365], ["O", 0.2757, 0.8007, 0.9026], ["Mg", 0.4432, 0.8169, 0.9202], ["Mg", 0.7505, 0.4355, 0.9078], ["O", 0.2137, 0.2176, 0.5729], ["O", 0.881, 0.2967, 0.6912], ["O", 0.3711, 0.5323, 0.6836], ["Mg", 0.3634, 0.9639, 0.6181], ["O", 0.7535, 0.8908, 0.9641], ["Mg", 0.5149, 0.0021, 0.851], ["O", 0.1463, 0.0562, 0.8132], ["O", 0.0043, 0.4671, 0.4745], ["O", 0.7124, 0.2045, 0.7574], ["O", 0.7964, 0.5317, 0.525], ["O", 0.5852, 0.0384, 0.7135], ["O", 0.2458, 0.0554, 0.949], ["O", 0.1769, 0.0246, 0.5278], ["Mg", 0.5094, 0.7504, 0.7835], ["O", 0.8393, 0.0532, 0.6993], ["O", 0.8979, 0.5139, 0.8918], ["Mg", 0.1693, 0.7622, 0.6364], ["O", 0.3879, 0.77, 0.5333], ["O", 0.5617, 0.1783, 0.8731], ["O", 0.5145, 0.5879, 0.803], ["Mg", 0.1451, 0.0617, 0.5897], ["O", 0.723, 0.5378, 0.958], ["O", 0.958, 0.6609, 0.7641], ["Al", 0.8254, 0.1749, 0.874], ["O", 0.2994, 0.9666, 0.7396], ["O", 0.7949, 0.4366, 0.7654], ["Mg", 0.303, 0.6286, 0.8919], ["O", 0.6133, 0.0221, 0.8023], ["O", 0.6521, 0.1088, 0.984], ["O", 0.8276, 0.7903, 0.6972], ["Mg", 0.3526, 0.2792, 0.7454], ["O", 0.5132, 0.3584, 0.8237], ["O", 0.108, 0.1366, 0.44], ["Mg", 0.3771, 0.1356, 0.9155], ["O", 0.7898, 0.2719, 0.9147], ["Mg", 0.0229, 0.923, 0.8216], ["Mg", 0.4951, 0.1433, 0.6756], ["O", 0.4135, 0.3736, 0.608], ["Mg", 0.9709, 0.3971, 0.6489], ["O", 0.4163, 0.8812, 0.8058], ["O", 0.976, 0.2568, 0.5322], ["Mg", 0.1386, 0.5579, 0.5023], ["Mg", 0.8455, 0.6749, 0.87], ["Mg", 0.6485, 0.1551, 0.9237], ["Mg", 0.7175, 0.7138, 0.9559], ["Mg", 0.0525, 0.1974, 0.8239], ["O", 0.5832, 0.7673, 0.679], ["Mg", 0.109, 0.3468, 0.5601], ["O", 0.4161, 0.1667, 0.783], ["O", 0.7732, 0.1723, 0.6156], ["O", 0.6198, 0.1349, 0.449], ["O", 0.6649, 0.3559, 0.5783], ["Al", 0.7395, 0.811, 0.5848], ["O", 0.9818, 0.1759, 0.8768], ["O", 0.4033, 0.9941, 0.5577], ["Mg", 0.9492, 0.9135, 0.7167], ["O", 0.1147, 0.654, 0.8817], ["O", 0.1393, 0.6268, 0.4467], ["O", 0.1971, 0.5914, 0.617], ["O", 0.5118, 0.9544, 0.4823], ["O", 0.3707, 0.2584, 0.6861], ["Mg", 0.4182, 0.7048, 0.6696], ["O", 0.7505, 0.5957, 0.8281], ["Al", 0.5049, 0.322, 0.8754], ["O", 0.0049, 0.7254, 0.6143], ["Mg", 0.2041, 0.4913, 0.6695], ["Al", 0.1189, 0.7948, 0.9062], ["O", 0.1922, 0.2957, 0.8264], ["O", 0.2374, 0.463, 0.5377], ["O", 0.7354, 0.7608, 0.9005], ["O", 0.2497, 0.0839, 0.6432], ["O", 0.4775, 0.6283, 0.6176], ["Al", 0.7113, 0.3105, 0.6268], ["O", 0.3319, 0.4352, 0.77], ["O", 0.6091, 0.2842, 0.6666], ["O", 0.1142, 0.401, 0.8992], ["Mg", 0.3205, 0.1378, 0.5335], ["Mg", 0.0809, 0.138, 0.5005], ["O", 0.9395, 0.7705, 0.8355], ["Al", 0.4147, 0.471, 0.8121], ["O", 0.2538, 0.2376, 0.4863], ["Mg", 0.8865, 0.6839, 0.5164], ["Mg", 0.8137, 0.4578, 0.7029], ["Mg", 0.6297, 0.6165, 0.6457], ["O", 0.9625, 0.2488, 0.7773], ["O", 0.0244, 0.804, 0.949], ["O", 0.0506, 0.5065, 0.8213], ["Mg", 0.0801, 0.0689, 0.9161], ["O", 0.5486, 0.7054, 0.9683], ["Mg", 0.3604, 0.3777, 0.5003], ["Al", 0.5157, 0.3708, 0.567], ["O", 0.3538, 0.2874, 0.8872], ["Mg", 0.6274, 0.1935, 0.508], ["Al", 0.6958, 0.7271, 0.7128]]}, "structure_after_r2scan": {"lattice_angstrom": [[11.361, 0.0, 0.0], [0.0, 11.361, 0.0], [0.0, 0.0, 33.131]], "sites_fractional": [["Ge", 0.9968, 0.0208, 0.4285], ["Ge", 0.2312, 0.2434, 0.4302], ["Ge", 0.0296, 0.5201, 0.425], ["Ge", 0.2426, 0.7512, 0.4401], ["Ge", 0.5246, 0.0148, 0.4334], ["Ge", 0.711, 0.2528, 0.4317], ["Ge", 0.4536, 0.4818, 0.4242], ["Ge", 0.7381, 0.7274, 0.4309], ["Ge", 0.1248, 0.3723, 0.3825], ["Ge", 0.37, 0.1185, 0.39], ["Ge", 0.1212, 0.8695, 0.3891], ["Ge", 0.3599, 0.6422, 0.3857], ["Ge", 0.6096, 0.3827, 0.3839], ["Ge", 0.8591, 0.1352, 0.3868], ["Ge", 0.6286, 0.8727, 0.3879], ["Ge", 0.8771, 0.6278, 0.3853], ["Ge", 0.9934, 0.2493, 0.3433], ["Ge", 0.2457, 0.9955, 0.3455], ["Ge", 0.0006, 0.7523, 0.3432], ["Ge", 0.2514, 0.5027, 0.3429], ["Ge", 0.4941, 0.2432, 0.3443], ["Ge", 0.7472, 0.9996, 0.3439], ["Ge", 0.4994, 0.7512, 0.3442], ["Ge", 0.7505, 0.4993, 0.3441], ["Ge", 0.125, 0.125, 0.3], ["Ge", 0.375, 0.375, 0.3], ["Ge", 0.125, 0.625, 0.3], ["Ge", 0.375, 0.875, 0.3], ["Ge", 0.625, 0.125, 0.3], ["Ge", 0.875, 0.375, 0.3], ["Ge", 0.625, 0.625, 0.3], ["Ge", 0.875, 0.875, 0.3], ["Ge", 0.0, 0.0, 0.2572], ["Ge", 0.25, 0.25, 0.2572], ["Ge", 0.0, 0.5, 0.2572], ["Ge", 0.25, 0.75, 0.2572], ["Ge", 0.5, 0.0, 0.2572], ["Ge", 0.75, 0.25, 0.2572], ["Ge", 0.5, 0.5, 0.2572], ["Ge", 0.75, 0.75, 0.2572], ["Ge", 0.125, 0.375, 0.2143], ["Ge", 0.375, 0.125, 0.2143], ["Ge", 0.125, 0.875, 0.2143], ["Ge", 0.375, 0.625, 0.2143], ["Ge", 0.625, 0.375, 0.2143], ["Ge", 0.875, 0.125, 0.2143], ["Ge", 0.625, 0.875, 0.2143], ["Ge", 0.875, 0.625, 0.2143], ["Ge", 0.0, 0.25, 0.1715], ["Ge", 0.25, 0.0, 0.1715], ["Ge", 0.0, 0.75, 0.1715], ["Ge", 0.25, 0.5, 0.1715], ["Ge", 0.5, 0.25, 0.1715], ["Ge", 0.75, 0.0, 0.1715], ["Ge", 0.5, 0.75, 0.1715], ["Ge", 0.75, 0.5, 0.1715], ["Ge", 0.125, 0.125, 0.1286], ["Ge", 0.375, 0.375, 0.1286], ["Ge", 0.125, 0.625, 0.1286], ["Ge", 0.375, 0.875, 0.1286], ["Ge", 0.625, 0.125, 0.1286], ["Ge", 0.875, 0.375, 0.1286], ["Ge", 0.625, 0.625, 0.1286], ["Ge", 0.875, 0.875, 0.1286], ["Ge", 0.0057, 0.9963, 0.0847], ["Ge", 0.2535, 0.2494, 0.0839], ["Ge", 0.0093, 0.4979, 0.0832], ["Ge", 0.2486, 0.7517, 0.0866], ["Ge", 0.4978, 0.0017, 0.089], ["Ge", 0.7524, 0.2452, 0.0854], ["Ge", 0.5049, 0.4959, 0.0843], ["Ge", 0.7554, 0.7442, 0.0859], ["Ge", 0.1409, 0.3765, 0.0373], ["Ge", 0.3802, 0.1188, 0.0426], ["Ge", 0.1364, 0.8787, 0.0397], ["Ge", 0.371, 0.6239, 0.0457], ["Ge", 0.6347, 0.3702, 0.0399], ["Ge", 0.8781, 0.1173, 0.0426], ["Ge", 0.622, 0.8749, 0.0501], ["Ge", 0.888, 0.6304, 0.04], ["Ge", 0.9917, 0.2576, 0.0022], ["Ge", 0.2787, 0.987, 0.9944], ["Ge", 0.0375, 0.7368, 0.9958], ["Ge", 0.2509, 0.5289, 0.9933], ["Ge", 0.5306, 0.2143, 0.0012], ["Ge", 0.7346, 0.995, 0.005], ["Ge", 0.4795, 0.7718, 0.0092], ["Ge", 0.7891, 0.4765, 0.0007], ["Al", 0.8059, 0.2938, 0.7823], ["Mg", 0.8743, 0.7107, 0.652], ["O", 0.6596, 0.7519, 0.7622], ["O", 0.7282, 0.9386, 0.6182], ["O", 0.1666, 0.8212, 0.8018], ["O", 0.7476, 0.6853, 0.6082], ["O", 0.9018, 0.3787, 0.9814], ["Mg", 0.4543, 0.3909, 0.6637], ["Mg", 0.2816, 0.2532, 0.6203], ["O", 0.0734, 0.0576, 0.7064], ["Al", 0.7015, 0.9171, 0.9102], ["Mg", 0.3077, 0.5759, 0.7344], ["O", 0.4881, 0.2299, 0.9512], ["O", 0.5422, 0.5016, 0.5485], ["O", 0.1366, 0.3397, 0.6489], ["Mg", 0.6094, 0.9309, 0.6647], ["O", 0.342, 0.0522, 0.8664], ["Mg", 0.2437, 0.9227, 0.8498], ["Mg", 0.065, 0.6879, 0.8101], ["O", 0.3296, 0.5331, 0.9482], ["Mg", 0.4644, 0.0191, 0.7626], ["O", 0.7638, 0.2518, 0.8309], ["O", 0.3048, 0.5055, 0.8506], ["Mg", 0.326, 0.5326, 0.59], ["O", 0.9736, 0.4722, 0.591], ["O", 0.3342, 0.3786, 0.4303], ["Mg", 0.204, 0.9463, 0.6864], ["Mg", 0.731, 0.2078, 0.6969], ["Mg", 0.1812, 0.1996, 0.6837], ["O", 0.3592, 0.7305, 0.7452], ["O", 0.1239, 0.6132, 0.9824], ["O", 0.1405, 0.5479, 0.7232], ["O", 0.0653, 0.7903, 0.6937], ["O", 0.6015, 0.8205, 0.5525], ["Al", 0.0237, 0.6491, 0.7154], ["Al", 0.4796, 0.8898, 0.5285], ["O", 0.3872, 0.8736, 0.9804], ["Mg", 0.6369, 0.5125, 0.497], ["Mg", 0.72, 0.0313, 0.7568], ["Al", 0.0511, 0.6087, 0.5876], ["Mg", 0.5863, 0.2064, 0.8064], ["Mg", 0.8683, 0.1513, 0.5633], ["O", 0.079, 0.9323, 0.8797], ["Mg", 0.8035, 0.9463, 0.5049], ["Mg", 0.6372, 0.0764, 0.5915], ["Mg", 0.1369, 0.3969, 0.7752], ["O", 0.0398, 0.6623, 0.5372], ["Mg", 0.9982, 0.869, 0.5761], ["Mg", 0.293, 0.1635, 0.8257], ["Mg", 0.6566, 0.5655, 0.7724], ["Mg", 0.8561, 0.0451, 0.6387], ["O", 0.1707, 0.2521, 0.74], ["O", 0.6542, 0.6107, 0.447], ["O", 0.51, 0.0379, 0.6308], ["Mg", 0.8266, 0.7846, 0.7841], ["Mg", 0.8818, 0.5385, 0.7997], ["O", 0.8479, 0.8354, 0.5486], ["O", 0.3042, 0.8375, 0.6554], ["O", 0.1683, 0.8844, 0.5894], ["O", 0.4657, 0.6728, 0.8909], ["Mg", 0.7992, 0.5314, 0.5828], ["O", 0.9674, 0.0361, 0.593], ["O", 0.7239, 0.0769, 0.5361], ["O", 0.5746, 0.4531, 0.8955], ["O", 0.6734, 0.5758, 0.7055], ["Al", 0.2313, 0.3782, 0.8686], ["Mg", 0.1678, 0.0831, 0.7558], ["O", 0.8128, 0.7948, 0.4708], ["Al", 0.0351, 0.5245, 0.873], ["Mg", 0.877, 0.3901, 0.505], ["Al", 0.2876, 0.8461, 0.7698], ["O", 0.9368, 0.5649, 0.6791], ["O", 0.4763, 0.4854, 0.4754], ["O", 0.8818, 0.9461, 0.7729], ["O", 0.7144, 0.4538, 0.6252], ["O", 0.7624, 0.0498, 0.895], ["O", 0.4469, 0.2675, 0.5236], ["O", 0.7277, 0.3214, 0.4799], ["Mg", 0.25, 0.8834, 0.5386], ["Mg", 0.9581, 0.1881, 0.7207], ["O", 0.9382, 0.0254, 0.4776], ["O", 0.5503, 0.9444, 0.9055], ["Mg", 0.5828, 0.6031, 0.8554], ["O", 0.0287, 0.1942, 0.9562], ["Mg", 0.9645, 0.3154, 0.9186], ["Mg", 0.5027, 0.6712, 0.5584], ["Mg", 0.4966, 0.5615, 0.9347], ["O", 0.267, 0.8078, 0.9014], ["Mg", 0.434, 0.824, 0.9185], ["Mg", 0.7449, 0.442, 0.9061], ["O", 0.2049, 0.2182, 0.5706], ["O", 0.873, 0.3169, 0.6894], ["O", 0.3651, 0.5315, 0.6815], ["Mg", 0.3562, 0.9653, 0.6166], ["O", 0.7483, 0.8961, 0.9639], ["Mg", 0.508, 0.0121, 0.8512], ["O", 0.137, 0.0617, 0.812], ["O", 0.0002, 0.4657, 0.4734], ["O", 0.7048, 0.2112, 0.7549], ["O", 0.7952, 0.5367, 0.5241], ["O", 0.5743, 0.0289, 0.714], ["O", 0.243, 0.0563, 0.9491], ["O", 0.1725, 0.0278, 0.523], ["Mg", 0.4957, 0.7547, 0.782], ["O", 0.8346, 0.0672, 0.6974], ["O", 0.8882, 0.5225, 0.8875], ["Mg", 0.1571, 0.7684, 0.6351], ["O", 0.381, 0.7697, 0.5306], ["O", 0.5523, 0.1855, 0.8736], ["O", 0.5025, 0.5922, 0.8016], ["Mg", 0.1382, 0.0623, 0.5877], ["O", 0.7296, 0.5422, 0.957], ["O", 0.944, 0.6623, 0.7612], ["Al", 0.8177, 0.1801, 0.8735], ["O", 0.2875, 0.9709, 0.7384], ["O", 0.7836, 0.4413, 0.7664], ["Mg", 0.2936, 0.637, 0.8888], ["O", 0.6021, 0.0302, 0.8019], ["O", 0.6493, 0.1137, 0.9844], ["O", 0.8081, 0.8051, 0.6957], ["Mg", 0.3404, 0.284, 0.7437], ["O", 0.5023, 0.3633, 0.8227], ["O", 0.102, 0.1352, 0.4356], ["Mg", 0.3719, 0.1426, 0.9148], ["O", 0.7838, 0.2784, 0.9141], ["Mg", 0.0113, 0.9277, 0.8197], ["Mg", 0.4885, 0.1397, 0.6771], ["O", 0.3996, 0.3759, 0.6058], ["Mg", 0.9699, 0.4023, 0.6487], ["O", 0.4024, 0.8862, 0.8049], ["O", 0.9683, 0.2619, 0.5313], ["Mg", 0.1293, 0.5618, 0.503], ["Mg", 0.8345, 0.6842, 0.8677], ["Mg", 0.6419, 0.1622, 0.9237], ["Mg", 0.7162, 0.7174, 0.9551], ["Mg", 0.0431, 0.2028, 0.8229], ["O", 0.5713, 0.7648, 0.6743], ["Mg", 0.1012, 0.3494, 0.5608], ["O", 0.4056, 0.1717, 0.7811], ["O", 0.784, 0.1872, 0.6164], ["O", 0.6125, 0.14, 0.4511], ["O", 0.6144, 0.2668, 0.5755], ["Al", 0.7295, 0.8224, 0.5831], ["O", 0.9741, 0.1802, 0.8761], ["O", 0.3972, 0.9969, 0.555], ["Mg", 0.9358, 0.9243, 0.7154], ["O", 0.1077, 0.6592, 0.8802], ["O", 0.1407, 0.6211, 0.4457], ["O", 0.183, 0.5944, 0.6172], ["O", 0.5055, 0.9481, 0.4798], ["O", 0.3611, 0.2566, 0.6846], ["Mg", 0.4088, 0.7066, 0.665], ["O", 0.7375, 0.6083, 0.8259], ["Al", 0.4966, 0.3295, 0.8745], ["O", 0.994, 0.7326, 0.6127], ["Mg", 0.1982, 0.4925, 0.6681], ["Al", 0.1106, 0.7994, 0.9045], ["O", 0.1842, 0.2999, 0.8262], ["O", 0.2303, 0.468, 0.5375], ["O", 0.7284, 0.7684, 0.9002], ["O", 0.2392, 0.0844, 0.6408], ["O", 0.4606, 0.6314, 0.613], ["Al", 0.6855, 0.3051, 0.6217], ["O", 0.3192, 0.44, 0.7685], ["O", 0.5985, 0.2775, 0.6654], ["O", 0.1048, 0.4076, 0.8977], ["Mg", 0.3106, 0.1423, 0.5301], ["Mg", 0.0739, 0.1456, 0.4985], ["O", 0.93, 0.7746, 0.8326], ["Al", 0.4037, 0.4753, 0.8103], ["O", 0.2287, 0.2489, 0.4836], ["Mg", 0.8774, 0.6909, 0.5154], ["Mg", 0.8089, 0.4705, 0.7067], ["Mg", 0.6201, 0.6065, 0.6402], ["O", 0.955, 0.2596, 0.7762], ["O", 0.0202, 0.8033, 0.9487], ["O", 0.0425, 0.5121, 0.8189], ["Mg", 0.0737, 0.0729, 0.9144], ["O", 0.5477, 0.704, 0.9679], ["Mg", 0.3409, 0.384, 0.4964], ["Al", 0.4967, 0.3609, 0.564], ["O", 0.3471, 0.2975, 0.8887], ["Mg", 0.6173, 0.2004, 0.5141], ["Al", 0.6795, 0.7314, 0.7101]]}, "definitions": "The barrier for holes is the channel's valence edge less the insulator's, and that for electrons is the insulator's conduction edge less the channel's. By our own rule, the glass's valence edge passes over one filled level for every 20 anions, which in oxides usually puts it 0.2 to 0.7 eV under the highest, and with nitrogen can put it further. Its conduction edge passes over up to as many empty levels that are spread over fewer than ten atoms.", "run_times": ["r²SCAN and HSE06 on the channel's crystal in our DFT code (8 atoms): 44 s on 16 vCPUs (Intel Xeon).", "melt, quench and vibrations of the glass with PET-MAD, 6 runs (126 atoms): 2,616 to 4,400 s each on 4 vCPUs (AMD EPYC).", "r²SCAN relaxation of the glass in our DFT code, 6 runs (126 atoms): 61 to 354 s each on 16 vCPUs (AMD EPYC, Intel Xeon).", "levels of the glass in our DFT code, once with HSE06 and twice with dielectric-dependent PBE0, 6 runs (126 atoms): 252 to 393 s each on 16 vCPUs (AMD EPYC, Intel Xeon).", "melt and quench of the insulator on the channel with PET-MAD, 10 runs (272 atoms): 838 to 3,652 s each on 16 vCPUs (AMD EPYC, Intel Xeon).", "r²SCAN relaxation of the stack in our DFT code, 10 runs (272 atoms): 237 to 518 s each on 16 vCPUs (AMD EPYC, Intel Xeon)."]}